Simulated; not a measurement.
{"material": "amorphous SiO₂/largely crystalline HfO₂ with an oxide layer of 50% Ac and 50% Sn", "family": "dipole layers between amorphous silica and largely crystalline hafnia", "design": {"dopant": "Ac", "codopant": "Sn", "share": 50}, "added_cations_1e14_per_cm2": {"Ac": 3.63, "Sn": 3.63}, "method": "Learned potentials made this structure. NEP89 quenched the two films, and PET-MAD relaxed them, and then, with every mass set to 25 u, melted the middle of the stack at 5000 K, held it at 3200 K for 4.5 ps, cooled it to 1400 K in 9 ps and then to 100 K, and relaxed it. r²SCAN at 500 eV (PAW, Γ point, dipole correction) then relaxed it for up to 12 steps, towards 0.12 eV/Å. Atoms tagged 0 stayed where the potentials put them, and those tagged 2 moved as one body. The undoped stacks' and crystalline oxides' values were calculated beforehand in the DFT code, with the same PAW files. A threshold shift is the vacuum step of a blank, which is the same stack with a layer of HfO₂, less this stack's.", "check_against_measurements": "This method missed its check: for six elements, differences between mean shifts were 0.32 V off, where 0.25 was allowed and predicting no change gives 0.44. That supports a large change's direction, and not its size. The other quantities are unchecked. No measured shift was compared for Ac. No measured shift was compared for Sn.", "limits": "There is no silicon channel, gate metal or fixed charge, and the layer was put at the interface by hand. The potentials have no explicit long-range electrostatics. PET-MAD's energies favour large dipoles more than r²SCAN's do, so it probably exaggerates differences between layers. The slab's free faces can set its gap. The melt's height is fixed by an assumed volume for each oxide, which the added thickness mostly repeats.", "note": "This is one small glass. Its step scatters from glass to glass by 0.6 to 1.2 V, depending on the layer, so only the mean of many is a prediction. A state's shares are as the DFT code divides it among the atoms, and another division would give other shares.", "zero_of_the_shifts": "The blank only adds HfO₂ to HfO₂, which should shift nothing, yet its vacuum step lies 0.26 ± 0.05 V from that of the stack with no layer, for an unknown cause. So the zero of these shifts is unsure by about that much, and those from the blank were mostly more negative than the measured ones.", "threshold_shift_of_all_cells_V": {"mean": -0.503, "standard_error": 0.077, "cells": 111, "mean_from_the_stack_with_no_layer": -0.244}, "r2SCAN": {"vacuum_step_hafnia_less_silica_eV": -0.512, "slab_gap_eV": 3.074, "highest_filled_state_shares": {"O": 0.96, "Si": 0.0, "Hf": 0.04, "Ac": 0.0, "Sn": 0.0}, "lowest_empty_state_shares": {"O": 0.58, "Si": 0.11, "Hf": 0.05, "Ac": 0.01, "Sn": 0.24}, "threshold_shift_V": -1.412, "largest_force_left_eV_per_angstrom": 0.077, "dopants": {"Ac": {"effective_coordination_number": 5.76, "oxygen_bond_angstrom": 2.517, "share_of_its_oxygens_on_Si": 0.19, "share_of_its_oxygens_on_Hf": 0.71}, "Sn": {"effective_coordination_number": 4.78, "oxygen_bond_angstrom": 2.007, "share_of_its_oxygens_on_Si": 0.59, "share_of_its_oxygens_on_Hf": 0.35}}, "Si_O_Si_bridges": 41, "oxygens_on_one_Si": 14, "O_O_bonds": 0}, "structure_from_the_learned_potentials": {"cell_angstrom": [10.5, 10.5, 30.0], "elements": "O O O O O Si O Si O O O O Si O Si O Si O Si O O O O Si O Si Si Si O Si O O O Si O Si Si O Si Si O O Si O O Si O Si O O O O O O O Si Si O O O O Si O O O O O O Si O O Si O O O O Hf O Hf Hf Hf Hf O O O O O O O Hf O O O O O O Hf O Hf Hf O O O O O O Hf O O O O Hf O Hf O O O Hf O Hf O O O O Hf O O O O O Hf Hf Hf O O Hf Hf O O Hf O Hf Hf Hf O O O Ac Ac Sn O O O O Ac Sn O Sn O O O O Sn Ac O O", "tags": "1110100010101001100111111110100100011111110100100011001110100000010000101121112222212122212111212212111121221121212122222211221222121111121121121111111111111111111111", "positions_angstrom": [[7.255, 1.399, 9.514], [2.487, 7.347, 9.701], [7.718, 3.793, 14.907], [7.817, 4.798, 8.176], [3.578, 0.46, 12.442], [1.522, 1.25, 6.425], [5.402, 3.393, 7.919], [4.64, 0.647, 6.556], [6.683, 7.953, 11.91], [2.52, 8.545, 5.605], [3.868, 4.821, 9.901], [1.077, 5.396, 6.906], [5.883, 0.514, 9.475], [9.558, 6.74, 8.137], [8.636, 4.002, 7.02], [9.608, 0.61, 8.93], [6.412, 7.895, 10.314], [3.071, 0.876, 6.311], [10.462, 2.067, 8.778], [4.396, 7.854, 13.47], [1.858, 7.397, 14.152], [7.537, 6.966, 9.631], [3.474, 5.328, 14.44], [10.136, 5.57, 11.852], [8.488, 0.109, 11.462], [0.857, 8.145, 13.119], [3.42, 7.025, 14.517], [1.106, 8.886, 6.322], [9.153, 5.175, 13.081], [4.436, 5.568, 5.924], [0.708, 10.421, 5.862], [9.813, 2.43, 10.374], [4.964, 9.688, 5.922], [10.241, 6.297, 6.718], [1.336, 2.779, 5.819], [6.022, 7.837, 13.386], [3.607, 6.402, 10.371], [6.65, 9.16, 14.101], [4.756, 1.566, 12.125], [8.683, 1.031, 10.165], [4.997, 7.16, 10.181], [9.412, 5.323, 10.422], [2.011, 4.146, 6.452], [1.701, 9.134, 12.175], [1.316, 8.785, 7.949], [4.153, 4.334, 8.404], [1.304, 1.103, 11.388], [5.995, 3.208, 6.395], [0.04, 7.7, 5.94], [4.352, 5.691, 7.545], [0.168, 7.055, 12.108], [3.8, 7.47, 15.998], [7.597, 3.036, 6.289], [9.241, 5.176, 6.05], [2.85, 9.959, 9.954], [2.38, 10.4, 11.476], [9.069, 4.718, 14.645], [9.753, 3.099, 7.761], [8.765, 5.883, 15.738], [5.626, 4.54, 5.53], [3.855, 8.33, 7.844], [4.02, 8.399, 6.214], [4.667, 7.1, 5.478], [5.421, 1.825, 5.79], [1.115, 1.322, 7.97], [6.258, 9.44, 9.756], [2.792, 3.655, 7.805], [5.012, 0.698, 8.14], [2.661, 8.774, 8.866], [3.067, 4.83, 5.41], [6.034, 1.284, 13.055], [8.626, 5.834, 9.106], [0.517, 0.797, 19.018], [4.5, 2.775, 19.243], [2.293, 2.005, 24.589], [6.444, 6.939, 17.193], [5.794, 6.494, 19.078], [7.212, 7.659, 19.867], [7.542, 8.403, 24.162], [2.291, 5.817, 23.067], [0.542, 8.404, 24.164], [0.543, 3.152, 24.164], [7.543, 6.93, 22.774], [9.293, 1.691, 13.423], [0.542, 9.654, 22.58], [9.195, 0.445, 20.949], [0.543, 1.681, 22.774], [5.793, 7.258, 24.588], [0.543, 4.404, 22.581], [6.7, 5.522, 15.831], [9.29, 9.697, 24.535], [5.806, 5.278, 20.871], [8.294, 2.419, 17.409], [3.688, 0.118, 18.632], [9.291, 2.005, 24.588], [0.028, 0.843, 16.069], [4.043, 8.403, 24.165], [7.541, 1.68, 22.774], [6.179, 2.802, 18.044], [5.792, 5.816, 23.066], [5.48, 4.119, 16.593], [4.656, 8.154, 19.118], [9.615, 3.267, 19.995], [7.709, 10.473, 18.705], [2.292, 7.256, 24.59], [9.615, 8.624, 19.918], [5.791, 0.567, 23.064], [9.292, 7.256, 24.589], [5.802, 10.359, 20.876], [2.42, 2.432, 17.135], [4.04, 4.402, 22.583], [0.608, 9.783, 20.451], [7.542, 9.654, 22.578], [3.942, 9.64, 20.325], [4.04, 9.653, 22.581], [2.385, 0.485, 20.943], [2.29, 9.698, 24.538], [2.291, 0.568, 23.065], [0.542, 6.931, 22.775], [9.292, 0.568, 23.063], [5.792, 2.007, 24.589], [5.791, 4.448, 24.54], [7.217, 4.878, 18.662], [2.069, 3.251, 20.132], [7.542, 3.152, 24.164], [4.042, 1.68, 22.775], [2.111, 8.558, 20.049], [4.042, 6.929, 22.778], [7.54, 4.404, 22.581], [2.289, 4.447, 24.541], [7.781, 4.235, 20.495], [9.292, 5.817, 23.065], [7.65, 9.494, 20.452], [2.326, 5.642, 20.986], [0.63, 5.681, 18.696], [2.483, 1.671, 18.893], [3.838, 4.311, 20.433], [9.292, 4.446, 24.538], [9.27, 5.619, 20.919], [0.361, 2.43, 12.47], [5.792, 9.698, 24.537], [0.591, 4.679, 20.371], [9.045, 1.523, 19.11], [4.042, 3.152, 24.165], [6.396, 6.464, 14.157], [7.215, 2.43, 19.83], [3.118, 6.128, 11.874], [2.477, 7.205, 18.038], [3.859, 2.651, 15.489], [7.704, 0.258, 13.305], [0.832, 4.422, 11.903], [1.964, 2.823, 13.589], [5.522, 1.427, 16.808], [4.348, 3.103, 12.469], [9.151, 6.98, 18.192], [10.064, 9.454, 15.895], [10.267, 3.688, 14.988], [9.068, 2.117, 15.562], [8.418, 8.708, 16.616], [0.598, 8.264, 17.047], [7.869, 0.533, 15.261], [10.218, 8.961, 13.949], [2.858, 4.415, 12.74], [6.258, 9.585, 16.768], [4.995, 1.3, 10.564], [4.056, 5.467, 18.846]]}, "structure_after_r2SCAN": {"cell_angstrom": [10.5, 10.5, 30.0], "elements": "O O O O O Si O Si O O O O Si O Si O Si O Si O O O O Si O Si Si Si O Si O O O Si O Si Si O Si Si O O Si O O Si O Si O O O O O O O Si Si O O O O Si O O O O O O Si O O Si O O O O Hf O Hf Hf Hf Hf O O O O O O O Hf O O O O O O Hf O Hf Hf O O O O O O Hf O O O O Hf O Hf O O O Hf O Hf O O O O Hf O O O O O Hf Hf Hf O O Hf Hf O O Hf O Hf Hf Hf O O O Ac Ac Sn O O O O Ac Sn O Sn O O O O Sn Ac O O", "tags": "1110100010101001100111111110100100011111110100100011001110100000010000101121112222212122212111212212111121221121212122222211221222121111121121121111111111111111111111", "positions_angstrom": [[7.31, 1.371, 9.42], [2.506, 7.344, 9.694], [7.919, 3.738, 14.887], [7.817, 4.798, 8.176], [3.652, 0.442, 12.402], [1.522, 1.25, 6.425], [5.402, 3.393, 7.919], [4.64, 0.647, 6.556], [6.808, 7.951, 11.889], [2.52, 8.545, 5.605], [3.885, 4.828, 9.894], [1.077, 5.396, 6.906], [5.946, 0.48, 9.436], [9.558, 6.74, 8.137], [8.636, 4.002, 7.02], [9.636, 0.584, 8.911], [6.438, 7.884, 10.322], [3.071, 0.876, 6.311], [10.462, 2.067, 8.778], [4.563, 7.72, 13.384], [2.053, 7.269, 14.139], [7.523, 6.934, 9.612], [3.698, 5.225, 14.356], [10.241, 5.514, 11.79], [8.427, 0.08, 11.424], [1.059, 8.028, 13.104], [3.625, 6.905, 14.474], [1.106, 8.886, 6.322], [9.208, 5.12, 12.971], [4.436, 5.568, 5.924], [0.708, 10.421, 5.862], [9.844, 2.399, 10.363], [4.964, 9.688, 5.922], [10.241, 6.297, 6.718], [1.336, 2.779, 5.819], [6.185, 7.794, 13.382], [3.615, 6.405, 10.39], [6.752, 9.138, 14.1], [4.832, 1.536, 12.1], [8.715, 1.005, 10.152], [5.008, 7.167, 10.246], [9.488, 5.322, 10.365], [2.011, 4.146, 6.452], [1.919, 8.999, 12.152], [1.316, 8.785, 7.949], [4.153, 4.334, 8.404], [1.29, 0.997, 11.494], [5.995, 3.208, 6.395], [0.04, 7.7, 5.94], [4.352, 5.691, 7.545], [0.313, 6.975, 12.094], [4.095, 7.327, 15.933], [7.597, 3.036, 6.289], [9.241, 5.176, 6.05], [2.857, 9.975, 9.928], [2.432, 10.357, 11.489], [9.249, 4.641, 14.525], [9.753, 3.099, 7.761], [9.095, 5.795, 15.653], [5.626, 4.54, 5.53], [3.855, 8.33, 7.844], [4.02, 8.399, 6.214], [4.667, 7.1, 5.478], [5.421, 1.825, 5.79], [1.115, 1.322, 7.97], [6.29, 9.401, 9.701], [2.792, 3.655, 7.805], [5.012, 0.698, 8.14], [2.661, 8.774, 8.866], [3.067, 4.83, 5.41], [6.057, 1.275, 13.118], [8.626, 5.834, 9.106], [1.0, 0.803, 18.976], [4.959, 2.768, 19.287], [2.796, 1.989, 24.593], [6.845, 6.957, 17.221], [6.258, 6.513, 19.129], [7.694, 7.696, 19.851], [8.045, 8.386, 24.166], [2.794, 5.8, 23.07], [1.045, 8.387, 24.168], [1.046, 3.136, 24.168], [8.046, 6.913, 22.778], [9.323, 1.611, 13.362], [1.044, 9.638, 22.584], [9.701, 0.474, 20.941], [1.046, 1.665, 22.778], [6.296, 7.241, 24.592], [1.046, 4.388, 22.585], [7.017, 5.576, 15.851], [9.793, 9.68, 24.539], [6.3, 5.291, 20.893], [8.73, 2.458, 17.392], [4.2, 0.115, 18.624], [9.794, 1.989, 24.592], [0.263, 0.82, 15.886], [4.546, 8.386, 24.169], [8.044, 1.664, 22.778], [6.602, 2.853, 18.068], [6.294, 5.8, 23.07], [5.851, 4.176, 16.649], [5.127, 8.172, 19.133], [10.094, 3.273, 19.982], [8.184, 10.506, 18.722], [2.795, 7.24, 24.594], [10.109, 8.643, 19.916], [6.294, 0.551, 23.067], [9.795, 7.239, 24.593], [6.302, 10.362, 20.895], [2.884, 2.399, 17.1], [4.543, 4.386, 22.587], [1.092, 9.814, 20.447], [8.044, 9.637, 22.582], [4.431, 9.663, 20.336], [4.543, 9.636, 22.585], [2.88, 0.511, 20.94], [2.792, 9.681, 24.542], [2.794, 0.551, 23.068], [1.045, 6.914, 22.779], [9.795, 0.551, 23.067], [6.295, 1.99, 24.593], [6.294, 4.432, 24.544], [7.68, 4.906, 18.679], [2.542, 3.261, 20.099], [8.045, 3.136, 24.168], [4.545, 1.664, 22.779], [2.6, 8.589, 20.095], [4.545, 6.912, 22.782], [8.043, 4.387, 22.585], [2.792, 4.431, 24.545], [8.269, 4.244, 20.5], [9.795, 5.8, 23.069], [8.168, 9.51, 20.459], [2.803, 5.639, 20.99], [1.08, 5.66, 18.689], [2.98, 1.679, 18.868], [4.304, 4.311, 20.449], [9.794, 4.429, 24.541], [9.758, 5.617, 20.924], [0.463, 2.416, 12.588], [6.295, 9.682, 24.541], [1.069, 4.675, 20.371], [9.527, 1.549, 19.089], [4.545, 3.135, 24.169], [6.641, 6.449, 14.15], [7.699, 2.456, 19.824], [3.094, 6.08, 11.864], [2.912, 7.201, 18.09], [4.327, 2.693, 15.417], [7.745, 0.241, 13.316], [0.914, 4.344, 11.849], [2.166, 2.751, 13.561], [5.93, 1.503, 16.843], [4.485, 3.104, 12.335], [9.581, 6.962, 18.176], [10.426, 9.399, 15.866], [10.446, 3.552, 14.669], [9.231, 2.044, 15.499], [8.777, 8.7, 16.592], [1.021, 8.292, 17.03], [7.961, 0.534, 15.26], [10.462, 8.877, 13.935], [2.973, 4.342, 12.699], [6.589, 9.61, 16.914], [5.104, 1.245, 10.558], [4.536, 5.48, 18.885]]}, "run_times": ["melt and quench of 2 cells with the learned potential PET-MAD, 64 runs (166 atoms): 2,729 to 7,114 s each on 4 vCPUs (AMD EPYC, Intel Xeon).", "r²SCAN relaxation, 127 runs (166 atoms): 375 to 3,554 s each on 16 vCPUs (AMD EPYC, Intel Xeon).", "HSE06 single point, 3 runs (166 atoms): 745 to 1,917 s each on 16 vCPUs (AMD EPYC, Intel Xeon)."]}